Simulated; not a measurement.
{"material": "amorphous Hf₀.₈Zr₀.₂O₁.₂₂N₀.₅₂ on GaN", "family": "amorphous insulators on GaN and silicon carbide", "design": {"channel": "GaN", "host": "Hf", "guest": "Zr", "share": 0.2, "nitrogen": 0.3}, "what": "one cell of amorphous Hf₀.₈Zr₀.₂O₁.₂₂N₀.₅₂", "formula": "Hf28Zr7N18O43", "method": "Quenched from the melt with the learned potential PET-MAD, which also gave the vibrations, and relaxed with its cell in r²SCAN (our DFT code). The gap with vibrations is from one snapshot, so its difference from the gap at rest is noisy. A gap is at Γ. It passes over one filled level for every 20 anions, and up to as many empty ones that are spread over fewer than ten atoms. The optical permittivity is from r²SCAN in VASP.", "check_against_measurements": {"summary": "Barriers for holes were compared with 18 photoemission values from three groups, mostly of simple oxides on GaN. A change of insulator within one group's values was 0.63 eV off, against 1.03 eV for predicting no change, but among the metal oxides alone it was hardly better than predicting no change. Barriers for electrons failed the same check (1.6 eV off, no better than no change), and oxynitrides, the interface's own dipole and the other properties are unchecked.", "properties": {"barrier for holes": {"bar": "missed, with an error in a change of 0.63 eV, where 0.5 was allowed and predicting no change gives 1.03", "least_change_taken_as_resolved": "0.65 eV"}}, "failed": {"barrier for electrons": "an error in a change of 1.63 eV, against a bar of 0.50 and 1.60 for predicting no change"}}, "known_limit": "Against 12 measured cases on GaN and SiC, ten of this method's conduction edges were within about 0.8 eV, as often high as low. MgO's was about 3 eV too low, and that of an oxide of Al and Ti 1.5 eV too high. So a change in the barrier for electrons between insulators was no better than predicting none.", "caveats": ["By our own rule, a cell is partly crystallised if its cations' strongest Bragg peak is over half a perfect crystal's. Glassy ones have 0.15 to 0.4 of it, and some lie between.", "The hybrid's gaps of these glasses can miss those of real films by about 2 eV either way. Silica's is 9.9 eV against a measured 8.9 (Afanas'ev and Stesmans, 2000), and MgO's barriers on GaN are 2.3 eV for holes and 0.1 for electrons, against a measured 1.2 and 2.8 (Supardan and colleagues, 2019)."], "quench_ps": 13.8, "partly_crystallised": false, "density_g_cm3": 8.54, "optical_permittivity_zz": 5.035, "gap_ev": {"r2scan": 3.278, "hse06": 4.108, "dielectric_dependent_pbe0": 4.445, "dielectric_dependent_pbe0_with_vibrations": 4.367}, "cations": {"Hf": {"anions_around": 5.964, "median_bond_angstrom": 2.127}, "Zr": {"anions_around": 6.143, "median_bond_angstrom": 2.148}}, "largest_force_left_ev_angstrom": 0.033, "structure_from_learned_potential": {"lattice_angstrom": [[10.803, 0.0, 0.0], [0.0, 10.803, 0.0], [0.0, 0.0, 10.803]], "sites_fractional": [["Hf", 0.9872, 0.3231, 0.9593], ["O", 0.044, 0.3242, 0.3143], ["N", 0.9956, 0.7351, 0.8561], ["O", 0.6229, 0.2095, 0.2137], ["Hf", 0.9819, 0.9736, 0.3141], ["Hf", 0.5625, 0.3352, 0.3474], ["Zr", 0.7982, 0.5893, 0.1734], ["Hf", 0.1942, 0.1962, 0.3543], ["O", 0.4592, 0.1372, 0.6944], ["N", 0.7302, 0.372, 0.4285], ["N", 0.1477, 0.7947, 0.599], ["Hf", 0.1424, 0.0473, 0.048], ["N", 0.5632, 0.9453, 0.1688], ["O", 0.7829, 0.6941, 0.0043], ["N", 0.3876, 0.7299, 0.1893], ["Hf", 0.6598, 0.513, 0.5412], ["Hf", 0.4488, 0.0931, 0.1071], ["O", 0.6149, 0.1419, 0.0044], ["Hf", 0.8587, 0.0723, 0.8368], ["Zr", 0.7735, 0.8096, 0.5534], ["O", 0.0733, 0.8872, 0.1384], ["O", 0.9693, 0.2123, 0.796], ["O", 0.7034, 0.126, 0.7569], ["O", 0.1893, 0.5536, 0.5624], ["Zr", 0.0842, 0.8728, 0.758], ["Hf", 0.2803, 0.8777, 0.4832], ["O", 0.6524, 0.3696, 0.9141], ["O", 0.9519, 0.9935, 0.6892], ["Hf", 0.5196, 0.8065, 0.2971], ["Hf", 0.6609, 0.8073, 0.9007], ["Hf", 0.3599, 0.0053, 0.8019], ["O", 0.2636, 0.3501, 0.4402], ["O", 0.0126, 0.9742, 0.9315], ["O", 0.2364, 0.6973, 0.015], ["Hf", 0.0796, 0.1516, 0.6362], ["Hf", 0.5352, 0.5205, 0.8384], ["O", 0.4683, 0.6304, 0.7122], ["Hf", 0.8586, 0.6189, 0.7693], ["O", 0.4361, 0.9527, 0.394], ["N", 0.364, 0.713, 0.4708], ["Hf", 0.7183, 0.3104, 0.0762], ["O", 0.845, 0.8925, 0.1933], ["O", 0.396, 0.179, 0.9226], ["O", 0.2575, 0.121, 0.5187], ["O", 0.6801, 0.9599, 0.5076], ["Zr", 0.076, 0.4419, 0.6704], ["Hf", 0.0404, 0.6777, 0.4654], ["O", 0.8537, 0.1793, 0.0122], ["O", 0.9259, 0.83, 0.4383], ["N", 0.9246, 0.6092, 0.5979], ["O", 0.9094, 0.5794, 0.3207], ["O", 0.8387, 0.1125, 0.2871], ["Hf", 0.3866, 0.8006, 0.994], ["N", 0.9734, 0.4715, 0.8356], ["Hf", 0.5196, 0.0347, 0.5368], ["Hf", 0.5682, 0.2185, 0.8375], ["N", 0.0089, 0.6525, 0.1082], ["N", 0.314, 0.9771, 0.0258], ["O", 0.4494, 0.3633, 0.765], ["O", 0.4175, 0.4526, 0.9874], ["N", 0.162, 0.5906, 0.3156], ["O", 0.4004, 0.9212, 0.634], ["O", 0.6302, 0.6753, 0.2238], ["O", 0.2281, 0.5415, 0.8008], ["O", 0.0966, 0.1005, 0.2176], ["Hf", 0.7302, 0.0325, 0.1437], ["N", 0.8781, 0.4149, 0.1058], ["Hf", 0.0468, 0.4798, 0.2036], ["Hf", 0.1008, 0.5921, 0.9396], ["Hf", 0.3256, 0.535, 0.4103], ["N", 0.1374, 0.4288, 0.0377], ["Hf", 0.4889, 0.5666, 0.1281], ["O", 0.1855, 0.0394, 0.7553], ["O", 0.9814, 0.3141, 0.5711], ["O", 0.4248, 0.4578, 0.268], ["Hf", 0.8998, 0.2566, 0.4055], ["O", 0.6621, 0.6879, 0.4755], ["O", 0.5085, 0.9153, 0.8803], ["Zr", 0.1832, 0.7381, 0.1978], ["O", 0.149, 0.2114, 0.9626], ["O", 0.6947, 0.5136, 0.7262], ["N", 0.7455, 0.7797, 0.7397], ["O", 0.2819, 0.8171, 0.8177], ["N", 0.2068, 0.3028, 0.7091], ["N", 0.5332, 0.671, 0.9632], ["Hf", 0.9337, 0.8168, 0.0286], ["N", 0.4862, 0.4461, 0.5098], ["N", 0.0233, 0.1077, 0.4528], ["Hf", 0.2982, 0.6759, 0.6748], ["O", 0.1505, 0.8591, 0.3491], ["O", 0.7755, 0.9434, 0.9687], ["Zr", 0.3712, 0.2949, 0.5903], ["O", 0.3376, 0.1712, 0.2288], ["O", 0.4991, 0.2009, 0.4604], ["Zr", 0.2787, 0.3451, 0.8974], ["O", 0.6418, 0.4559, 0.1662]]}, "structure_after_r2scan": {"lattice_angstrom": [[10.761, 0.242, -0.007], [0.242, 11.028, -0.232], [-0.007, -0.232, 10.786]], "sites_fractional": [["Hf", 0.9897, 0.3303, 0.9507], ["O", 0.0403, 0.3214, 0.3121], ["N", 0.0032, 0.7387, 0.856], ["O", 0.6453, 0.2392, 0.2133], ["Hf", 0.9776, 0.9736, 0.3271], ["Hf", 0.5631, 0.3239, 0.3678], ["Zr", 0.8071, 0.6016, 0.1599], ["Hf", 0.1918, 0.1952, 0.3584], ["O", 0.4555, 0.1278, 0.6933], ["N", 0.7231, 0.3659, 0.4535], ["N", 0.1486, 0.7885, 0.5993], ["Hf", 0.1375, 0.0502, 0.053], ["N", 0.5717, 0.9724, 0.1688], ["O", 0.7894, 0.702, 0.9921], ["N", 0.392, 0.7542, 0.1898], ["Hf", 0.6365, 0.5065, 0.5699], ["Hf", 0.4412, 0.0981, 0.097], ["O", 0.6103, 0.1502, 0.0072], ["Hf", 0.8582, 0.0734, 0.8385], ["Zr", 0.7676, 0.7799, 0.5455], ["O", 0.0888, 0.8806, 0.1265], ["O", 0.959, 0.2135, 0.7944], ["O", 0.7009, 0.1132, 0.7516], ["O", 0.1821, 0.5532, 0.5599], ["Zr", 0.0836, 0.8726, 0.7567], ["Hf", 0.2826, 0.8516, 0.482], ["O", 0.6568, 0.3568, 0.9], ["O", 0.9531, 0.9947, 0.6906], ["Hf", 0.5391, 0.8407, 0.2848], ["Hf", 0.6597, 0.8132, 0.8995], ["Hf", 0.3572, 0.0061, 0.8], ["O", 0.2609, 0.3473, 0.4401], ["O", 0.0112, 0.9774, 0.9336], ["O", 0.2474, 0.6846, 0.0147], ["Hf", 0.0754, 0.1516, 0.6425], ["Hf", 0.5401, 0.5142, 0.8529], ["O", 0.4747, 0.599, 0.7071], ["Hf", 0.8604, 0.6285, 0.7722], ["O", 0.4091, 0.952, 0.3883], ["N", 0.3651, 0.6909, 0.4889], ["Hf", 0.7213, 0.3243, 0.0706], ["O", 0.8513, 0.9093, 0.1883], ["O", 0.3928, 0.1801, 0.9209], ["O", 0.2511, 0.1342, 0.5256], ["O", 0.6427, 0.9082, 0.4597], ["Zr", 0.0845, 0.4428, 0.67], ["Hf", 0.042, 0.6806, 0.4637], ["O", 0.8529, 0.1828, 0.0134], ["O", 0.9174, 0.8295, 0.437], ["N", 0.9176, 0.6308, 0.5955], ["O", 0.9125, 0.578, 0.3146], ["O", 0.8392, 0.117, 0.2958], ["Hf", 0.38, 0.8025, 0.9911], ["N", 0.9782, 0.4785, 0.8305], ["Hf", 0.5077, 0.0198, 0.5292], ["Hf", 0.5667, 0.2108, 0.8359], ["N", 0.0094, 0.656, 0.1079], ["N", 0.312, 0.985, 0.0173], ["O", 0.4496, 0.3565, 0.7707], ["O", 0.4209, 0.4601, 0.9968], ["N", 0.1705, 0.5852, 0.3091], ["O", 0.3935, 0.9183, 0.6285], ["O", 0.6427, 0.6952, 0.2251], ["O", 0.2305, 0.5398, 0.7976], ["O", 0.1009, 0.0833, 0.2322], ["Hf", 0.7375, 0.0544, 0.1405], ["N", 0.8853, 0.4178, 0.0992], ["Hf", 0.0504, 0.4767, 0.2057], ["Hf", 0.1033, 0.593, 0.9394], ["Hf", 0.3269, 0.5224, 0.4125], ["N", 0.1409, 0.4303, 0.0312], ["Hf", 0.4902, 0.5831, 0.1352], ["O", 0.1815, 0.0361, 0.7548], ["O", 0.9874, 0.32, 0.5729], ["O", 0.4544, 0.4679, 0.2749], ["Hf", 0.8976, 0.2616, 0.4124], ["O", 0.6586, 0.6545, 0.4849], ["O", 0.5049, 0.9188, 0.8819], ["Zr", 0.1856, 0.7329, 0.196], ["O", 0.1449, 0.2098, 0.9727], ["O", 0.704, 0.5197, 0.7465], ["N", 0.7372, 0.7834, 0.7338], ["O", 0.2844, 0.8136, 0.8147], ["N", 0.2036, 0.3017, 0.7229], ["N", 0.5314, 0.6788, 0.9611], ["Hf", 0.938, 0.8245, 0.0268], ["N", 0.4718, 0.4256, 0.5199], ["N", 0.0149, 0.1089, 0.4619], ["Hf", 0.3005, 0.6644, 0.6785], ["O", 0.1402, 0.8437, 0.3548], ["O", 0.7754, 0.9479, 0.9645], ["Zr", 0.3665, 0.2861, 0.5964], ["O", 0.3336, 0.1792, 0.2255], ["O", 0.5017, 0.1851, 0.4619], ["Zr", 0.2825, 0.344, 0.9051], ["O", 0.655, 0.4915, 0.1181]]}, "run_times": ["r²SCAN and HSE06 on the channel's crystal in our DFT code (4 atoms): 11 s on 16 vCPUs (Intel Xeon).", "melt, quench and vibrations of the glass with PET-MAD, 6 runs (96 atoms): 1,686 to 1,730 s each on 4 vCPUs (AMD EPYC).", "r²SCAN relaxation of the glass in our DFT code, 6 runs (96 atoms): 181 to 949 s each on 16 vCPUs (AMD EPYC, Intel Xeon).", "levels of the glass in our DFT code, once with HSE06 and twice with dielectric-dependent PBE0, 6 runs (96 atoms): 407 to 654 s each on 16 vCPUs (AMD EPYC, Intel Xeon).", "melt and quench of the insulator on the channel with PET-MAD, 10 runs (285 atoms): 857 to 1,638 s each on 16 vCPUs (AMD EPYC, Intel Xeon).", "r²SCAN relaxation of the stack in our DFT code, 10 runs (375 atoms): 457 to 1,540 s each on 16 vCPUs (Intel Xeon)."]}